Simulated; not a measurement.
{"formula": "Ca2AgWO6", "space_group": "P1", "property": "Bader charges", "method": {"name": "r²SCAN, with Bader's analysis of the density", "program": "our DFT code", "known_error": "In our tests on over 100 crystals, our DFT code's and VASP's mean charges of an element differed by 0.01 e in the median, and by about 0.3 e at most, in perchlorates, where our DFT code's match a calculation with all the electrons."}, "notes": ["Sites are numbered by element in the order of the structure's list, and are given only where an element's atoms differ by 0.05 e or more.", "A Bader charge is not an oxidation state: in a salt it's usually smaller, and in an alloy it also counts how the atoms share the space.", "Our own script averages the atoms' charges, and gives any maximum of the density on a bond between two like atoms of a non-metal or metalloid to those atoms.", "The values leave out spin–orbit coupling.", "The remaining notes are on the crystal's structure and ground state.", "r²SCAN can choose the wrong magnetic order, or give one to a crystal that really has none."], "caution": "The crystal's structure or ground state is in some doubt; see the notes after the results.", "values": {"mean_charges_e": {"Ag": 0.99, "Ca": 1.62, "W": 3.1, "O": -1.22}, "charges_of_unlike_sites_e": {"O1": -1.2, "O2": -1.22, "O3": -1.26, "O4": -1.24, "O5": -1.21, "O6": -1.2}, "mean_basin_volumes_Å3": {"Ag": 15.8, "Ca": 12.1, "W": 8.8, "O": 13.8}}, "structure": {"cell": {"a": 5.46, "b": 5.65, "c": 5.755, "alpha": 118, "beta": 118.6, "gamma": 90.07}, "sites": [["Ag", "1a", 0, 0, 0], ["Ca", "1a", 0.2634, 0.822, 0.5456], ["Ca", "1a", 0.7697, 0.3271, 0.5391], ["W", "1a", 0.4893, 0.479, 0.9805], ["O", "1a", 0.1302, 0.196, 0.8239], ["O", "1a", 0.236, 0.6857, 0.8613], ["O", "1a", 0.3808, 0.2267, 0.556], ["O", "1a", 0.5707, 0.6442, 0.3855], ["O", "1a", 0.695, 0.2116, 0.0655], ["O", "1a", 0.8194, 0.6913, 0.0699]], "relaxed_in": "r²SCAN", "starting_structure": "a calculated one from the Materials Project"}, "ground_state": {"method": "r²SCAN", "program": "our DFT code", "energy_above_hull_meV_per_atom": 101, "magnetic_order": "antiferromagnetic"}, "notes_on_the_results": {"notes": ["The remaining notes are on the crystal's structure and ground state.", "Another structure of this formula, one from the Materials Project in space group P2_1/c, lies 24 meV per atom below the crystal.", "Without a U, the gap in r²SCAN of a compound with moments on an open d shell can be several times too narrow."]}, "run_times": {"this_property": ["Our DFT code, r²SCAN single point with Bader charges (20 atoms, 168 k-points, spin-polarised): 1.8 min on 16 vCPUs (Intel Xeon)."]}}